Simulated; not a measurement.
{"formula": "In4GeS3", "space_group": "I4/mmm", "property": "relaxed structure and formation energy", "method": {"name": "r²SCAN", "program": "dft", "known_error": "On compounds other than oxides and halides in our tests, it missed measured formation enthalpies by 0.06 eV per atom and volumes by 1.6% on average. Its competing phases and elements may have used one too. Put on one zero, their energies agreed within 0.13 meV per atom in nine of ten, but about one magnetic run in fifty ended in another state."}, "notes": ["A learned potential took the relaxation's first steps, and DFT finished it. No distortion of lower symmetry was looked for, except any that an order of spins or orbitals brings, so the crystal may be unstable against one.", "The hull is built from a list of measured and predicted phases of these elements, in the same method. Most of those were relaxed by a learned potential and then loosely by DFT, which in a few left the potential's cell as it was.", "The states at the Fermi level are averaged over about 0.1 eV.", "A label such as In1 counts that element's sites, in the structure's order.", "Our list of phases has no other structure of this formula, so none was compared."], "structure": {"cell": {"a": 5.624, "c": 11.201}, "sites": [["In", "4c", 0, 0.5, 0], ["In", "4e", 0, 0, 0.2476], ["Ge", "2a", 0, 0, 0], ["S", "2b", 0, 0, 0.5], ["S", "4d", 0, 0.5, 0.25]], "relaxed_in": "r²SCAN", "before_relaxation": {"source": "a calculated one from the Alexandria database", "space_group": "I4/mmm", "cell": {"a": 5.672, "c": 11.344}, "sites": [["In", "4c", 0, 0.5, 0], ["In", "4e", 0, 0, 0.2488], ["Ge", "2a", 0, 0, 0], ["S", "2b", 0, 0, 0.5], ["S", "4d", 0, 0.5, 0.25]]}}, "values": {"formation_energy_eV_per_atom": -0.441, "energy_above_hull_meV_per_atom": 102, "cohesive_energy_eV_per_atom": 3.23, "band_gap_eV": 0.0, "states_at_fermi_level_per_eV_per_atom": 0.24, "unenhanced_sommerfeld_coefficient_mJ_per_K2_per_mol_of_atoms": 0.57, "density_g_per_cm3": 5.89, "volume_Å3_per_atom": 22.14, "magnetic_order": "none", "dimensions_of_bonding": 3, "is_polar": false, "nearest_neighbours_Å": {"In–Ge": 2.77, "In–S": 2.8}, "neighbours": {"In1": "4 S (2 at 2.80 and 2 at 2.81 Å) and 2 Ge at 2.81 Å", "In2": "1 Ge at 2.77 Å and 5 S (4 at 2.81 and 1 at 2.83 Å)", "Ge": "6 In (2 at 2.77 and 4 at 2.81 Å) [octahedron]", "S1": "6 In (4 at 2.81 and 2 at 2.83 Å)", "S2": "6 In (2 at 2.80 and 4 at 2.81 Å)"}, "shortest_distances_of_other_pairs_Å": {"In–In": 3.95}, "lowest_mixture_of_other_formulas": [{"formula": "In4GeS4", "space_group": "Pa-3", "share_of_atoms": 0.844, "formation_energy_eV_per_atom": -0.644, "structure_is_from": "the Materials Project"}, {"formula": "In", "share_of_atoms": 0.125}, {"formula": "Ge", "share_of_atoms": 0.031}], "energy_above_that_mixture_meV_per_atom": 102}, "notes_on_the_results": {"notes": ["Through its 4 S, In1 shares edges with 4 In, and corners with 12 In (In–S–In 89 to 180°). Through its 5 S, In2 shares edges with 8 In, and corners with 9 In (In–S–In 89 to 180°). That count leaves out Ge.", "The formation energy is relative to tetragonal In, diamond Ge and orthorhombic S₈.", "No moments survive from a start with parallel spins."]}, "run_times": {"relaxation_and_ground_state": ["The learned potential PET-MAD, first guess at the structure, which DFT may not use (8 atoms): 9 s on 4 vCPUs (AMD EPYC).", "r²SCAN single point, 4 runs (8 atoms): from 3 s (200 k-points, light settings) to 22 s (600 k-points) on 4 vCPUs, summing to 41 s.", "r²SCAN relaxation (8 atoms, 245 k-points, 5 steps): 14 s on 4 vCPUs (Intel Xeon 6975P-C).", "r²SCAN relaxation (8 atoms, 600 k-points, 5 steps): 10 s on 16 vCPUs (AMD EPYC).", "r²SCAN single point with band energies (8 atoms, 245 k-points, bands at 114 k-points): 21 s on 4 vCPUs (Intel Xeon Platinum 8488C).", "Together these used 8.3 vCPU-minutes."]}}